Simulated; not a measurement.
{"material": "amorphous B₄₆H₂₇N₂₇ at 2.744 g/cm³", "nominal_atomic_percent": {"B": 46.0, "H": 27.0, "N": 27.0}, "how_its_cells_were_made": "Learned potentials (NEPs) cooled 6 melts of about 122 atoms (starting temperature 4000 K) at 8.8 to 140 K/ps, at the stated density. Of several coolings of each, the amorphous one of lowest energy was annealed by the learned potential PET-MAD. The amorphous ones were 6 from NEP89. VASP, in r²SCAN+rVV10 without spin, then relaxed each glass's atoms at 0 K. Springs hindered gas molecules from forming while it was hot. The density is an input. So fast a quench leaves far more dangling bonds than a real film has, and the composition may really crystallise or unmix.", "cells": 6, "density": {"method": "It's an input.", "g_per_cm3": 2.74}, "pressure": {"method": "The static pressure at that density, in r²SCAN+rVV10 by our DFT code.", "known_error": "It was within 1.5 GPa of VASP's in 19 films. It depends on the quench, and isn't a prediction of a deposited film's stress.", "caution": "Some of these results are doubtful; see the notes after them.", "gpa": 30.0, "notes_on_the_results": {"caution": ["At this density the quenched network is strongly compressed, so the values below aren't those of a film that is free of stress."]}}, "thermal_conductivity": {"method": "Calculated by the harmonic theory of Allen and Feldman, in r²SCAN+rVV10 without spin, by our plane-wave PAW DFT code. That relaxed each cell's atoms again at its volume, to 0.003 eV/Å, and found its force constants by perturbation theory, at 500 eV and the k-point (¼, ¼, ¼). They were interpolated to 4×4×4 wavevectors, with the long-ranged forces of the Born charges. A mode's diffusivity sums its couplings to the others by the heat flux, and we gave that sum's delta function a Gaussian's standard deviation of 2.4 to 2.6 meV, which is four spacings of the lower half of the modes. The modes have Bose–Einstein statistics, and the structure is frozen at every temperature. Anharmonicity, the long free paths of sound waves, any electrons' heat and a film's interfaces are left out.", "known_error": "It failed its check, and can read far too low. For 17 films of silicon nitride, silicon and carbon at room temperature, it gave a median 0.7 of the measured value, and 0.4 to 1.0 for eight in ten. It told them apart no better than one constant does. Hydrogenated silicon came out at a third of the measured value, and a bulk diamond-like carbon at under a tenth. Three carbon films read 0.8 to 1.5 at room temperature, and 0.4 to 0.9 at 100 K.", "numerical_tests": "In tests on ten networks' cells, more k-points moved the value at 300 K by 1% or less, and the Born charges' forces by up to 3%. Twice the atoms raised silicon's by 11%. VASP's force constants, with our own sum, agreed within about 1% in one cell.", "cautions": ["Some of these results are doubtful; see the notes after them."], "at_300_k_w_per_m_k": 1.88, "its_standard_error_over_the_cells": 0.02, "by_cell_at_300_k_w_per_m_k": {"1": 1.93, "2": 1.83, "3": 1.91, "4": 1.92, "5": 1.88, "6": 1.78}, "thermal_diffusivity_at_300_k_mm2_per_s": 0.768, "by_temperature_w_per_m_k": {"100 K": 0.484, "150 K": 0.888, "200 K": 1.27, "250 K": 1.6, "300 K": 1.88, "400 K": 2.29, "500 K": 2.56, "600 K": 2.74}, "notes_on_the_results": {"cautions": ["In every cell, halving or doubling the Gaussian changes the value at 300 K by 11 to 16%.", "In every cell, halving or doubling the Gaussian changes the value at 100 K by 32 to 45%."]}}, "minimum_thermal_conductivity": {"method": "Cahill and Pohl's formula, for comparison, with the speeds of sound from Voigt's averages of VASP's r²SCAN+rVV10 elastic constants. For those a learned potential proposed how the ions follow a strain.", "known_error": "For 17 films, the value at 300 K was a median 0.75 of the measured one, and 0.55 to 1.5 for eight in ten. It told them apart no better than one constant does.", "longitudinal_and_transverse_speeds_km_per_s": [14.0, 8.16], "at_300_k_w_per_m_k": 2.0, "at_high_temperature_w_per_m_k": 5.4}, "thermodynamics": {"method": "Our harmonic sums over the same r²SCAN+rVV10 modes of our DFT code, at constant volume.", "known_error": "They weren't checked against measurements. They leave out anharmonicity, expansion, the glass transition and the configurational entropy.", "heat_capacity_j_per_g_k": {"100 K": 0.105, "150 K": 0.268, "200 K": 0.468, "250 K": 0.681, "300 K": 0.891, "400 K": 1.26, "500 K": 1.55, "600 K": 1.77}, "vibrational_entropy_at_300_k_j_per_k_and_mole_of_atoms": 4.35, "zero_point_energy_mev_per_atom": 195.0}, "vibrations": {"method": "Our sums over the same harmonic r²SCAN+rVV10 modes and Allen–Feldman diffusivities of our DFT code, with the cells pooled. A participation ratio is 1 where all atoms share a mode's energy equally.", "known_error": "They weren't checked against measurements. In four cells of various glasses, VASP's wavenumbers agreed within about 5 cm⁻¹ (root mean square). So small a cell describes the lowest band poorly, and overstates a localised mode's participation ratio.", "columns": ["per cent of the modes", "their mean diffusivity in mm²/s", "per cent of the conductivity at 300 K", "their mean participation ratio at Γ", "per cent of the infrared intensity at Γ, by the Born charges of every cell"], "by_wavenumber_per_cm": {"0 to 200": [1.3, 3.459, 17.0, 0.27, 0.4], "200 to 400": [9.1, 1.087, 33.5, 0.37, 2.2], "400 to 600": [14.7, 0.73, 27.6, 0.42, 4.1], "600 to 800": [15.4, 0.52, 14.0, 0.41, 6.0], "800 to 1000": [15.4, 0.311, 5.1, 0.34, 12.7], "1000 to 1200": [17.2, 0.209, 2.2, 0.3, 21.5], "1200 to 1400": [12.4, 0.134, 0.6, 0.19, 17.7], "1400 to 1600": [4.0, 0.075, 0.1, 0.07, 9.3], "1600 to 1800": [1.0, 0.008, 0.0, 0.02, 1.1], "1800 to 2000": [0.5, 0.002, 0.0, 0.01, 0.7], "2000 to 2200": [0.3, 0.004, 0.0, 0.01, 1.0], "2200 to 2400": [0.9, 0.003, 0.0, 0.01, 1.9], "2400 to 2600": [1.1, 0.01, 0.0, 0.01, 3.9], "2600 to 2800": [1.5, 0.006, 0.0, 0.01, 4.0], "2800 to 3000": [1.3, 0.005, 0.0, 0.01, 3.9], "3000 to 3200": [0.5, 0.005, 0.0, 0.01, 2.3], "3200 to 3400": [1.7, 0.003, 0.0, 0.01, 5.2], "3400 to 3600": [1.4, 0.002, 0.0, 0.01, 2.1], "3600 to 3800": [0.2, 0.0, 0.0, 0.01, 0.2]}}, "dielectric_response": {"method": "Perturbation theory in r²SCAN+rVV10 by our DFT code, on a shifted 2×2×2 mesh, with the ions' part from the harmonic modes at Γ. One soft mode can dominate that part in a cell, so these are medians over every cell.", "known_error": "These weren't checked against measurements, and defect levels in a quenched cell's gap can inflate them. In 16 cells the electronic constant was a median 7% above that of a method in VASP, and the static one 11%.", "electronic_dielectric_constant": 6.26, "static_dielectric_constant": 9.55, "mean_born_charges_e": {"B": 1.17, "H": 0.06, "N": -2.04}}, "run_times": ["r²SCAN+rVV10 relaxation, perturbation theory with a field and Allen–Feldman sums in our DFT code, 6 runs (122 atoms): 295 to 438 s each on 16 vCPUs (AMD EPYC)."]}